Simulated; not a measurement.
{"material": "amorphous Sb₃₂Ge₁₉Se₄₉", "family": "infrared chalcogenide glasses", "design": {"base": "Se", "second": "Sb", "second_percent": 32, "third": "Ge", "third_percent": 19, "fourth": null, "fourth_percent": 0}, "nominal_atomic_percent": {"Ge": 19.0, "Sb": 32.0, "Se": 49.0}, "method": "One cell of this glass, which learned potentials quenched from the melt and DFT then relaxed. One cell's values scatter about the glass's. The melts were cooled under a load, which was chosen to bring six trial glasses near their measured densities. So fast a quench leaves more disorder than a real glass has, and the composition may really crystallise or unmix. VASP then calculated the cells in r²SCAN+rVV10 at one k-point, without spin. A cell counts as relaxed if no force is over 0.15 eV/Å. A learned potential proposes how the ions follow a strain or a field, and directions in which it slides are pinned. That can leave one cell's modulus a fifth too high. The moduli are Voigt's averages, an upper bound. Neighbours are counted within 0.4 Å of the sum of their covalent radii but not across four-membered rings, and their means are over the atoms. The mean bond length averages each kind of bond's median. The formation energy is from the elements' crystals and molecules, whose runs had their own cutoff and k-meshes, with no correction. The electrons' responses are plain r²SCAN's. The spectrum is of independent electrons on a finer mesh, with the empty bands raised by HSE06's shift. Tauc's line is fitted where α is 100,000 to 400,000 per cm. The index is at 1550 nm, from that spectrum alone. The index leaves out the defects' absorption, below the Tauc gap or under 0.25 eV in r²SCAN. A nearly gapless cell's index can be a fifth from the others'.", "check_against_measurements": {"summary": "Against measurements on chalcogenide films and glasses, this method's mean error, and its root-mean-square error in a change, were: density 3% low and 4% (32 cases, and 1 with no value); Young's modulus 14% low and 20% (32 cases); index 7% high and 11% (18 cases); dielectric constant κ 4% high and 24% (8 cases, and 2 with no value); Tauc gap 22% low and 29% (27 cases). Over amorphous materials of all sorts, they were 1% high and 2% for 50 bond lengths, and 1% high and 13% for 53 coordination numbers. Between like materials the Tauc gap did no better than predicting no change. There were too few cases to judge dielectric constant κ. No formation energy or thermal conductivity was compared.", "properties": {"density": {"bar": "met", "least_change_taken_as_resolved": "10%"}, "Young's modulus": {"bar": "missed, with an error in a change of 20%, against a bar of 13% and 44% for predicting no change", "least_change_taken_as_resolved": "22%"}, "refractive index": {"bar": "missed, with an error in a change of 11%, against a bar of 3.5% and 22% for predicting no change", "least_change_taken_as_resolved": "13%"}, "mean bond length": {"bar": "missed, with an error in a change of 2.7% among films, against a bar of 2% and 22% for predicting no change", "least_change_taken_as_resolved": "4%"}, "mean coordination number": {"bar": "missed, with an error in a change of 13% (15% among films), against a bar of 10% and 69% for predicting no change", "least_change_taken_as_resolved": "17%"}}, "failed": {"Tauc gap, between like materials": "an error in a change of 29%, against a bar of 9% and 24% for predicting no change"}}, "atoms_in_the_cell": {"Ge": 19, "Sb": 32, "Se": 49}, "density_g_per_cm3": 5.141, "youngs_modulus_gpa": 24.32, "mean_coordination": 2.78, "mean_bond_length_angstrom": 2.612, "formation_energy_ev_per_atom": -0.119, "bulk_modulus_gpa": 17.986, "shear_modulus_gpa": 9.54, "failures": [], "structure_from_the_learned_potential": {"cubic_cell_side_angstrom": 14.244, "positions_angstrom": {"Ge": [[3.199, 10.393, 4.003], [9.394, 5.401, 13.023], [2.518, 14.076, 5.501], [8.376, 3.535, 3.814], [6.967, 13.481, 12.873], [11.915, 1.914, 3.225], [7.835, 5.442, 9.27], [10.408, 6.865, 3.875], [1.757, 6.896, 5.548], [7.047, 6.007, 6.012], [5.09, 13.213, 2.836], [5.718, 6.956, 13.895], [12.201, 0.834, 8.599], [13.496, 2.865, 0.399], [10.118, 12.536, 0.55], [11.872, 9.062, 9.136], [13.459, 9.3, 5.689], [7.442, 14.139, 3.029], [10.35, 8.565, 5.74]], "Sb": [[1.269, 5.67, 11.39], [11.44, 3.222, 11.107], [12.693, 13.247, 0.604], [1.129, 13.837, 9.454], [11.017, 5.12, 0.992], [8.792, 1.975, 10.649], [9.592, 11.621, 9.548], [5.154, 8.712, 8.264], [0.755, 1.835, 6.043], [1.044, 9.933, 10.022], [3.994, 12.283, 0.474], [3.519, 3.914, 11.961], [3.248, 9.666, 1.4], [10.005, 13.124, 5.6], [1.055, 11.961, 4.523], [4.534, 6.547, 3.145], [2.183, 1.132, 1.014], [1.634, 2.359, 8.76], [13.158, 10.962, 13.028], [2.911, 7.65, 9.952], [4.861, 1.406, 10.948], [13.643, 10.729, 1.592], [10.642, 3.27, 5.268], [4.746, 11.525, 10.93], [1.963, 6.046, 1.87], [3.355, 3.834, 0.589], [5.937, 4.77, 1.261], [3.984, 8.576, 12.492], [8.177, 8.8, 7.338], [8.92, 9.042, 1.152], [4.707, 13.629, 7.039], [7.506, 3.49, 12.847]], "Se": [[9.981, 0.072, 8.119], [0.15, 7.89, 4.025], [10.616, 5.697, 10.961], [11.263, 7.888, 1.767], [11.779, 13.87, 3.691], [0.198, 2.368, 2.556], [7.754, 3.102, 8.609], [7.048, 8.141, 4.957], [11.206, 2.182, 0.771], [7.807, 2.038, 1.966], [5.559, 6.013, 7.906], [0.698, 10.608, 6.883], [5.276, 11.547, 4.576], [6.313, 9.333, 10.56], [9.181, 14.158, 13.288], [5.887, 5.117, 11.516], [3.753, 11.605, 8.433], [3.54, 8.525, 5.518], [1.362, 12.617, 1.617], [4.152, 1.759, 8.238], [1.769, 7.277, 13.398], [12.085, 5.233, 4.362], [0.627, 1.697, 13.147], [2.886, 14.065, 11.506], [8.107, 7.525, 13.266], [5.467, 0.858, 13.704], [9.983, 10.47, 13.551], [6.65, 13.312, 10.449], [12.301, 3.206, 8.611], [6.415, 11.362, 13.707], [6.372, 3.919, 5.086], [13.389, 8.258, 10.754], [13.504, 14.09, 6.886], [2.459, 4.905, 4.431], [8.536, 5.764, 2.738], [8.761, 12.139, 2.53], [1.46, 11.083, 12.33], [13.039, 0.074, 10.67], [9.689, 8.893, 9.992], [11.613, 10.38, 4.665], [1.186, 6.46, 7.714], [7.967, 0.48, 5.29], [9.215, 5.823, 6.965], [5.653, 8.637, 1.649], [12.247, 7.673, 7.119], [8.003, 11.448, 7.45], [3.819, 0.855, 3.716], [13.358, 5.124, 13.988], [11.98, 11.328, 8.517]]}}, "structure_relaxed_by_dft": {"cubic_cell_side_angstrom": 14.348, "positions_angstrom": {"Ge": [[3.191, 10.69, 4.093], [9.538, 5.455, 13.051], [2.606, 14.3, 5.603], [8.362, 3.821, 3.86], [6.958, 13.545, 13.077], [11.643, 1.942, 3.215], [8.303, 5.625, 9.378], [10.547, 7.07, 3.985], [1.772, 7.175, 5.483], [7.11, 6.24, 6.121], [5.394, 13.495, 2.864], [5.893, 6.406, 13.104], [12.379, 0.861, 8.59], [13.541, 2.868, 0.714], [10.232, 12.124, 0.298], [12.028, 9.177, 9.081], [13.505, 9.502, 5.768], [7.975, 14.339, 2.851], [10.255, 8.923, 5.753]], "Sb": [[1.007, 5.608, 11.883], [11.716, 3.164, 11.215], [12.71, 13.065, 0.205], [1.158, 13.667, 9.689], [11.043, 5.337, 1.052], [9.101, 1.881, 10.735], [9.686, 11.644, 9.673], [4.976, 8.931, 8.258], [0.95, 2.006, 6.282], [1.512, 8.702, 9.26], [3.807, 12.677, 0.696], [2.587, 3.348, 12.712], [3.162, 9.96, 1.512], [9.957, 13.281, 5.653], [1.043, 12.239, 4.663], [4.867, 6.841, 2.924], [2.464, 1.331, 1.641], [1.778, 2.183, 9.02], [13.512, 10.745, 12.912], [3.236, 6.566, 10.316], [4.748, 1.369, 11.304], [13.972, 10.855, 1.455], [10.577, 3.375, 5.286], [4.677, 11.596, 11.135], [2.106, 6.322, 2.091], [3.387, 3.968, 1.016], [6.043, 4.968, 0.989], [4.059, 8.291, 12.438], [7.764, 9.116, 7.433], [8.924, 9.067, 1.115], [4.805, 13.769, 7.112], [7.862, 3.319, 12.993]], "Se": [[10.167, 0.083, 8.144], [0.134, 8.189, 4.048], [10.706, 5.594, 10.911], [11.38, 8.024, 1.762], [11.454, 13.956, 3.528], [14.082, 2.259, 2.95], [8.31, 3.249, 8.742], [7.074, 8.356, 4.956], [11.179, 2.301, 0.763], [7.785, 2.364, 2.083], [5.573, 6.294, 7.961], [0.65, 10.715, 7.084], [5.3, 11.772, 4.611], [6.231, 9.459, 10.595], [9.198, 14.05, 13.62], [6.183, 4.629, 11.446], [3.688, 11.887, 8.52], [3.647, 8.691, 5.413], [1.284, 12.947, 1.93], [4.308, 1.714, 8.457], [1.786, 7.353, 13.678], [12.124, 5.28, 4.341], [0.665, 1.672, 13.57], [2.787, 14.022, 11.754], [8.111, 7.398, 12.897], [5.566, 0.895, 13.929], [9.824, 10.189, 13.325], [6.503, 13.567, 10.643], [12.463, 3.24, 8.706], [6.154, 11.457, 13.73], [6.366, 4.219, 5.1], [13.596, 8.092, 10.488], [13.585, 0.064, 6.723], [2.389, 5.11, 4.564], [8.632, 6.012, 2.83], [9.181, 11.398, 2.326], [1.282, 11.192, 11.57], [13.102, 0.085, 10.71], [9.9, 8.977, 10.032], [11.793, 10.571, 4.583], [1.044, 6.616, 7.629], [8.022, 0.594, 5.272], [9.346, 5.984, 6.883], [5.55, 8.958, 1.563], [12.206, 7.852, 7.034], [7.939, 11.696, 7.646], [4.02, 1.012, 3.892], [13.58, 5.188, 0.22], [12.042, 11.482, 8.559]]}}, "run_times": ["melt and quench on a learned NEP in LAMMPS, and an anneal on PET-MAD-S 1.6, 6 runs (100 atoms): 830 to 1,488 s each on 4 vCPUs (AMD EPYC, Intel Xeon).", "r²SCAN+rVV10 relaxation in VASP, 6 runs (100 atoms): 515 to 1,425 s each on 16 vCPUs (AMD EPYC, Intel Xeon).", "r²SCAN response to a field in VASP, 4 runs (100 atoms): 2,465 to 5,102 s each on 16 vCPUs (AMD EPYC).", "r²SCAN+rVV10 force constants in VASP, 4 runs (100 atoms): 376 to 771 s each on 16 vCPUs (AMD EPYC, Intel Xeon).", "r²SCAN+rVV10 elastic constants in VASP, 6 runs (100 atoms): 864 to 2,098 s each on 16 vCPUs (AMD EPYC, Intel Xeon).", "HSE06 levels in VASP, 4 runs (100 atoms): 181 to 367 s each on 16 vCPUs (AMD EPYC).", "r²SCAN optical spectrum in VASP, 4 runs (100 atoms): 564 to 809 s each on 16 vCPUs (AMD EPYC)."]}